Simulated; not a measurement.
{"material": "amorphous Si₅₈N₂₆H₁₀O₆ at 2.644 g/cm³", "family": "covalent amorphous films", "design": {"base": "Si", "second": "O", "second_percent": 6, "third": "N", "third_percent": 26, "fourth": "H", "fourth_percent": 10, "packing": 103}, "nominal_atomic_percent": {"H": 10.0, "N": 26.0, "O": 6.0, "Si": 58.0}, "method": "One cell of this glass, which learned potentials quenched from the melt and DFT then relaxed. One cell's values scatter about the glass's. Springs hindered gas molecules from forming while it was hot, and O from bonding to C or H. The density is an input. So fast a quench leaves far more dangling bonds than a real film has, and the composition may really crystallise or unmix. VASP then calculated the cells in r²SCAN+rVV10 at one k-point, without spin. A cell counts as relaxed if no force is over 0.15 eV/Å. A learned potential proposes how the ions follow a strain or a field, and directions in which it slides are pinned. That can leave one cell's modulus a fifth too high. The moduli are Voigt's averages, an upper bound. Neighbours are counted within 0.4 Å of the sum of their covalent radii but not across four-membered rings, and their means are over the atoms other than hydrogen. The mean bond length averages each kind of bond's median, and leaves out bonds to hydrogen. The formation energy is from the elements' crystals and molecules, whose runs had their own cutoff and k-meshes, with no correction. The electrons' responses are plain r²SCAN's. The spectrum is of independent electrons on a finer mesh, with the empty bands raised by HSE06's shift. The index is at 633 nm, from ε∞ in a finite field, with that spectrum's dispersion. A defect's absorption can pull a cell's index below √ε∞.", "check_against_measurements": {"summary": "Against measurements on deposited films, at their measured densities, this method's mean error, and its root-mean-square error in a change, were: Young's modulus 15% high and 31% (9 cases, and 4 with no value); index 31% high and 76% (10 cases, and 7 with no value); dielectric constant κ 4% low and 23% (13 cases, and 1 with no value). Over amorphous materials of all sorts, they were 1% high and 2% for 50 bond lengths, and 1% high and 13% for 53 coordination numbers. The index did no better than predicting no change. No formation energy or thermal conductivity was compared.", "properties": {"Young's modulus": {"bar": "missed, with an error in a change of 31%, against a bar of 22% and 143% for predicting no change", "least_change_taken_as_resolved": "37%"}, "dielectric constant κ": {"bar": "missed, with an error in a change of 23%, against a bar of 15% and 40% for predicting no change", "least_change_taken_as_resolved": "27%"}, "mean bond length": {"bar": "missed, with an error in a change of 2.7% among films, against a bar of 2% and 22% for predicting no change", "least_change_taken_as_resolved": "4%"}, "mean coordination number": {"bar": "missed, with an error in a change of 13% (15% among films), against a bar of 10% and 69% for predicting no change", "least_change_taken_as_resolved": "17%"}}, "failed": {"refractive index": "an error in a change of 76%, against a bar of 3.5% and 18% for predicting no change"}}, "atoms_in_the_cell": {"H": 11, "N": 29, "O": 6, "Si": 64}, "density_g_per_cm3": 2.644, "youngs_modulus_gpa": 148.765, "mean_coordination": 3.636, "mean_bond_length_angstrom": 2.007, "formation_energy_ev_per_atom": -0.581, "pressure_gpa": 1.57, "bulk_modulus_gpa": 107.221, "shear_modulus_gpa": 58.627, "hse06_gap_between_levels_at_gamma_ev": 0.372, "failures": ["It gave no response to a field. Its ε∞ was very uneven or far too large, as a level in the gap can make it, and is left out."], "structure_from_the_learned_potential": {"cubic_cell_side_angstrom": 11.322, "positions_angstrom": {"H": [[4.181, 4.182, 0.768], [10.718, 4.804, 2.094], [1.45, 8.048, 10.567], [6.253, 3.697, 0.282], [0.164, 1.84, 5.998], [2.702, 2.953, 11.186], [7.524, 10.144, 11.275], [0.712, 4.12, 0.765], [4.01, 0.068, 9.428], [7.311, 5.386, 6.404], [7.153, 5.17, 9.349]], "N": [[4.4, 9.066, 8.148], [8.857, 3.978, 0.231], [11.088, 8.588, 8.659], [9.775, 0.553, 4.469], [4.666, 6.672, 9.639], [6.631, 7.253, 0.208], [10.189, 1.664, 11.061], [11.216, 0.553, 1.971], [11.204, 0.813, 8.732], [9.579, 3.383, 8.898], [7.437, 1.413, 0.528], [6.893, 8.227, 8.851], [0.846, 3.36, 9.654], [2.314, 5.56, 10.798], [2.01, 10.023, 8.953], [2.137, 6.97, 8.381], [10.712, 5.631, 10.398], [1.497, 0.636, 10.947], [9.161, 2.26, 2.397], [10.47, 10.289, 6.608], [8.006, 5.713, 9.494], [2.472, 1.545, 8.346], [9.645, 3.354, 4.994], [9.158, 1.353, 7.046], [8.676, 10.774, 2.113], [8.292, 4.805, 2.894], [8.936, 10.314, 8.874], [9.151, 7.988, 10.557], [3.429, 4.32, 8.599]], "O": [[5.208, 1.751, 10.343], [6.321, 10.869, 9.205], [5.168, 1.442, 7.743], [3.601, 11.045, 6.594], [7.428, 1.874, 9.019], [10.716, 10.227, 10.927]], "Si": [[1.89, 8.542, 5.674], [1.936, 9.175, 1.712], [7.331, 9.862, 8.387], [2.035, 3.242, 8.42], [8.515, 3.274, 3.648], [4.487, 4.273, 7.146], [2.617, 5.654, 2.951], [3.885, 9.259, 0.327], [7.101, 7.705, 1.839], [7.654, 7.302, 10.1], [3.919, 9.442, 6.525], [9.7, 0.674, 2.776], [10.061, 1.807, 5.626], [9.199, 5.127, 1.476], [5.951, 2.263, 0.399], [2.298, 6.488, 6.667], [9.021, 9.06, 2.172], [1.056, 1.82, 2.521], [0.659, 4.263, 3.086], [3.461, 5.482, 0.827], [4.634, 6.414, 6.266], [4.58, 3.257, 3.718], [2.857, 7.906, 3.427], [9.967, 9.291, 9.79], [3.212, 2.909, 5.555], [9.284, 4.682, 10.002], [3.145, 5.885, 9.329], [10.107, 6.868, 0.195], [7.138, 6.012, 3.388], [10.846, 4.656, 5.082], [1.245, 9.952, 3.853], [1.413, 4.259, 6.38], [4.173, 0.117, 3.727], [4.83, 5.56, 3.951], [11.095, 8.703, 6.923], [11.187, 8.198, 1.7], [8.899, 2.333, 0.674], [1.387, 8.378, 9.14], [6.776, 3.856, 6.742], [10.421, 8.46, 3.949], [10.778, 2.309, 9.562], [8.365, 2.624, 7.929], [9.507, 10.302, 5.168], [5.312, 7.625, 8.329], [5.175, 10.478, 1.842], [5.198, 8.46, 3.117], [3.686, 9.971, 9.434], [10.006, 6.909, 5.661], [3.663, 1.25, 7.122], [4.898, 7.125, 0.012], [6.003, 1.131, 9.082], [7.65, 6.836, 5.499], [7.28, 10.199, 6.001], [0.824, 4.704, 10.748], [2.408, 1.752, 0.654], [9.935, 0.026, 7.863], [11.211, 0.349, 0.246], [5.877, 8.503, 5.327], [7.337, 11.095, 1.069], [2.023, 0.812, 4.404], [6.57, 2.677, 4.729], [1.505, 0.351, 9.199], [4.361, 1.68, 1.943], [6.215, 0.438, 4.719]]}}, "structure_relaxed_by_dft": {"cubic_cell_side_angstrom": 11.322, "positions_angstrom": {"H": [[4.175, 4.169, 0.768], [10.644, 4.866, 2.099], [1.481, 8.059, 10.567], [6.243, 3.751, 0.217], [0.222, 1.827, 5.97], [2.767, 2.964, 11.111], [7.59, 10.204, 11.23], [0.693, 4.126, 0.783], [3.987, 0.097, 9.465], [7.456, 4.916, 6.307], [7.146, 5.201, 9.279]], "N": [[4.388, 9.107, 8.11], [8.848, 4.013, 0.272], [11.088, 8.579, 8.666], [9.798, 0.521, 4.471], [4.629, 6.726, 9.633], [6.594, 7.336, 0.161], [10.196, 1.681, 11.081], [11.247, 0.616, 1.983], [11.204, 0.811, 8.748], [9.54, 3.369, 8.935], [7.435, 1.483, 0.556], [6.908, 8.211, 8.82], [0.824, 3.393, 9.647], [2.306, 5.577, 10.807], [1.998, 10.038, 8.944], [2.143, 6.98, 8.356], [10.69, 5.653, 10.45], [1.499, 0.666, 10.949], [9.189, 2.277, 2.419], [10.492, 10.24, 6.599], [7.993, 5.719, 9.523], [2.478, 1.568, 8.375], [9.658, 3.332, 5.004], [9.203, 1.322, 7.044], [8.71, 10.803, 2.071], [8.224, 4.793, 2.941], [8.953, 10.297, 8.866], [9.157, 7.995, 10.581], [3.43, 4.335, 8.628]], "O": [[5.231, 1.745, 10.31], [6.291, 10.773, 9.259], [5.208, 1.315, 7.73], [3.48, 11.061, 6.587], [7.494, 1.681, 9.046], [10.735, 10.23, 10.951]], "Si": [[1.856, 8.487, 5.573], [1.913, 9.292, 1.709], [7.343, 9.841, 8.385], [2.032, 3.263, 8.418], [8.489, 3.246, 3.683], [4.553, 4.319, 7.218], [2.644, 5.63, 2.952], [3.855, 9.306, 0.317], [7.044, 7.727, 1.805], [7.652, 7.318, 10.089], [3.832, 9.455, 6.494], [9.726, 0.682, 2.784], [10.098, 1.782, 5.628], [9.154, 5.149, 1.535], [5.936, 2.312, 0.371], [2.444, 6.497, 6.647], [8.95, 9.072, 2.162], [1.036, 1.948, 2.473], [0.66, 4.32, 3.203], [3.467, 5.482, 0.822], [4.871, 6.419, 6.336], [4.668, 3.122, 3.783], [2.866, 7.896, 3.327], [9.975, 9.294, 9.807], [3.302, 2.943, 5.649], [9.262, 4.691, 10.025], [3.132, 5.907, 9.331], [10.11, 6.905, 0.262], [7.025, 6.019, 3.34], [10.779, 4.699, 5.18], [1.879, 10.234, 3.845], [1.449, 4.304, 6.35], [4.089, 11.185, 3.881], [4.808, 5.429, 3.961], [11.022, 8.611, 6.914], [11.166, 8.262, 1.838], [8.914, 2.368, 0.699], [1.392, 8.386, 9.129], [6.763, 3.644, 6.779], [10.136, 8.278, 3.968], [10.772, 2.311, 9.574], [8.363, 2.532, 7.968], [9.533, 10.258, 5.155], [5.306, 7.658, 8.311], [5.169, 10.676, 1.722], [5.159, 8.671, 2.991], [3.681, 9.995, 9.406], [9.714, 6.874, 5.796], [3.67, 1.248, 7.156], [4.871, 7.18, 11.31], [6.019, 1.042, 9.093], [7.287, 6.797, 5.517], [7.299, 10.159, 6.014], [0.811, 4.723, 10.768], [2.413, 1.801, 0.611], [9.969, 11.311, 7.852], [11.221, 0.366, 0.264], [5.717, 8.656, 5.201], [7.367, 11.146, 1.025], [2.108, 1.16, 4.373], [6.623, 2.425, 4.776], [1.51, 0.366, 9.205], [4.358, 1.642, 1.929], [6.348, 0.192, 4.431]]}}, "run_times": ["melt and quenches on learned NEPs in LAMMPS, and an anneal on PET-MAD-S 1.6, 6 runs (107 to 112 atoms): 3,084 to 7,433 s each on 4 vCPUs (AMD EPYC, Intel Xeon).", "r²SCAN+rVV10 relaxation in VASP, 6 runs (107 to 112 atoms): 451 to 1,254 s each on 16 vCPUs (AMD EPYC, Intel Xeon).", "r²SCAN response to a field in VASP, 3 runs (107 to 111 atoms): 1,071 to 2,158 s each on 16 vCPUs (Intel Xeon).", "a step, with no result: 9,504 s on 16 vCPUs (AMD EPYC).", "r²SCAN+rVV10 force constants in VASP, 3 runs (107 to 111 atoms): 543 to 1,383 s each on 16 vCPUs (AMD EPYC).", "r²SCAN+rVV10 elastic constants in VASP, 6 runs (107 to 112 atoms): 907 to 1,703 s each on 16 vCPUs (AMD EPYC, Intel Xeon).", "HSE06 levels in VASP, 4 runs (107 to 111 atoms): 107 to 140 s each on 16 vCPUs (AMD EPYC, Intel Xeon).", "r²SCAN optical spectrum in VASP, 4 runs (107 to 111 atoms): 459 to 592 s each on 16 vCPUs (AMD EPYC).", "r²SCAN response to a field in VASP, with no result: 7,007 s on 16 vCPUs (AMD EPYC)."]}